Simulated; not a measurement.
{"formula": "SrCu2Al", "space_group": "P6_3/mmc", "property": "optical response and colour of a metal", "method": {"name": "r²SCAN", "program": "dft", "known_error": "In our tests on 21 metals, its reflectance near 633 nm missed the measured one by 4 percentage points in the median, but by 19 to 28 in copper, TiN and AuAl₂, and in an earlier test by 38 in VN."}, "notes": ["The spectrum is that of independent particles, without local fields or spin–orbit coupling. The free electrons' damping isn't calculated, but taken as 0.1 eV. The transitions between bands are smeared by 0.1 eV, and their lifetimes, which would smooth peaks and dips, are left out.", "A reflectance is a flat surface's at normal incidence, and the colour is that of its mirror reflection in daylight. They and ε are means over polarisations. The film is free-standing and has that mean ε, and the sunlight is AM1.5G. The sphere is far smaller than the wavelength, and a value for a range is a mean over photon energy.", "r²SCAN puts the filled d bands of Cu too high, so any transitions from them begin too low, in a true metal by some tenths of an eV.", "The lowest plasmon is taken as the first energy at which ε₁ rises through zero with an ε₂ under 2, or under 5 if that zero is sharp. The strongest peak of energy loss can lie far higher."], "values": {"unscreened_plasma_energy_of_free_electrons_eV": 5.71, "least_unscreened_plasma_energy_over_polarisations_eV": 2.77, "polarisation_of_plasmon_and_onset": "across c", "lowest_plasmon_eV": 3.18, "interband_onset_eV": null, "width_of_clear_window_above_plasmon_eV": 0.0, "reflectance_percent": {"450 nm": 57, "550 nm": 65, "633 nm": 65, "650 nm": 65}, "permittivity_at_633_nm": {"ε1": -8.9, "ε2": 8.6}, "interband_ε2": {"0.5 eV": 45, "0.75 eV": 17, "1 eV": 12, "1.25 eV": 15, "1.5 eV": 9.8, "2 eV": 7.8, "3 eV": 3.1, "5 eV": 4.2}, "plasmonic_quality_−ε1/ε2_at_633_nm": 1.0, "colour_CIELAB": {"L*": 84, "a*": -4, "b*": 7, "C*": 8}, "sunlight_absorbed_by_an_opaque_piece_percent": 33, "daylight_through_a_10_nm_film_percent": 49, "width_of_hyperbolic_range_eV": 0.01, "absorption_of_a_small_sphere_in_water_um2_per_um3": {"400 to 700 nm": 43, "700 to 1350 nm": 4.9}, "mean_interband_ε2_from_800_to_2500_nm": 16}, "structure": {"cell": {"a": 4.262, "c": 10.756}, "sites": [["Sr", "2c", "1/3", "2/3", 0.25], ["Cu", "4f", "1/3", "2/3", 0.5308], ["Al", "2a", 0, 0, 0]], "relaxed_in": "r²SCAN", "starting_structure": "a calculated one from the Alexandria database"}, "ground_state": {"method": "r²SCAN", "program": "dft", "energy_above_hull_meV_per_atom": 0, "magnetic_order": "none"}, "notes_on_the_results": {"notes": ["The free electrons' plasma energy is 5.71 eV (6.7 across c and 2.8 along c). The plasmon is given for light polarised across c, where the crystal conducts best. With the transitions between bands, the lowest plasmon lies at 3.18 eV, where that polarisation's ε₁ rises through zero and ε₂, with the free electrons' part, is 2.6. With such a loss a zero counts only if its width is under a fifth of its energy, and this one's width is 0.48 eV. By axis, the lowest plasmons are: 3.18 eV across c and none under 8 eV (a zero at 0.77 eV is too damped) along c.", "Up to 8 eV, the mean ε₂ of the transitions between bands has a local peak of 7.8 at 4.0 eV. For light polarised across c, the ε₂ of the transitions between bands is already over 1 at 0.3 eV, the lowest energy that is looked at, so no onset is given. It is over 1 at the plasmon, so no clear window, in which it would stay under 1, opens there.", "At 633 nm, by axis, ε is −13 + 8.5i across c and −0.85 + 8.8i along c. Depending on the polarisation, it reflects 76% across c and 42% along c, a contrast of 34 points.", "Between 0.5 and 5 eV, a small sphere of it in water absorbs with its most prominent peak at 2.84 eV, where its cross-section for each volume is 101 μm² per μm³ and ε is −3.3 + 2.3i for the polarisation that absorbs most. The sphere's plasmon needs ε₁ near −3.5 and a small ε₂.", "From 3.93 eV to 4.68 eV, ε₁ is negative for one polarisation and positive for another, and that is the widest of several such stretches. But to count as hyperbolic it has to be larger in size than ε₂ in both, and no such range is 0.05 eV wide. Within that stretch it comes nearest at 4.33 eV, where ε is −2.1 + 7.1i across c and 2.0 + 7.1i along c."]}, "run_times": {"this_property": ["r²SCAN single point with independent-particle optics (8 atoms, 400 k-points, 111 bands, k·p interpolation between the k-points): 51 s on 4 vCPUs (AMD EPYC)."]}}